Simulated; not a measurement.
{"formula": "Cs2NaUCl6", "space_group": "Fm-3m", "property": "lattice thermal conductivity", "of": {"temperature_K": 300}, "method": {"name": "harmonic phonons by finite displacements in r²SCAN+U", "program": "Our DFT code for the forces and phonopy 4.13 for the interpolation, with our own scripts for the force constants and sums", "known_error": "In our tests of r²SCAN, 11 of 136 crystals with a measured structure had an imaginary mode, and in 7 crystals whose lowest mode was at 20i to 73i cm⁻¹, VASP's lay within 9 cm⁻¹ of it."}, "notes": ["The vibrations are calculated without spin–orbit coupling, which can shift them with such heavy atoms.", "The remaining notes are on the crystal's structure and ground state.", "The ground state's moments on uranium are the spins alone, without the orbital moments that spin–orbit coupling brings. The real moments on uranium, and their order, may be quite different, or they may vanish.", "In our tests on UO₂, CeO₂ and CeF₃, the gap in r²SCAN+U was about 1 to 3 eV too narrow (against the measured gaps in Chen and Kaltsoyannis, J. Phys. Chem. C 126, 11426, 2022; Lukens et al., Chemical Science, 2023; and Itoh et al., Journal of Luminescence, 2009).", "With spin–orbit coupling a gap in r²SCAN+U is usually too narrow, so it needn't be nearer the real one than the gap without.", "r²SCAN+U can choose the wrong magnetic order, or give one to a crystal that really has none."], "caution": "Some of these results are doubtful; see the notes after them.", "values": {"conductivity_W_per_m_K": null}, "structure": {"cell": {"a": 10.972}, "sites": [["Cs", "8c", 0.25, 0.25, 0.25], ["Na", "4a", 0, 0, 0], ["U", "4b", 0.5, 0.5, 0.5], ["Cl", "24e", 0.2495, 0, 0]], "relaxed_in": "r²SCAN+U (U = 1 eV on uranium)", "starting_structure": "a calculated one from the Materials Project"}, "ground_state": {"method": "r²SCAN+U", "program": "our DFT code", "energy_above_hull_meV_per_atom": 0, "magnetic_order": "ferromagnetic", "kind_of_order_is_decided_in_this_method": false}, "notes_on_the_results": {"notes": ["No conductivity was calculated, since the Boltzmann equation needs every phonon to be real.", "There are imaginary modes at 2 of the 3 wavevectors that were calculated. The lowest calculated mode is 27i cm⁻¹ at Γ. It has 100% of its kinetic energy on Cl. Cl moves furthest. So the crystal would distort at 0 K, unless zero-point motion prevents it. Heat can make such a structure stable, which harmonic phonons can't show.", "The remaining notes are on the crystal's structure and ground state.", "The magnetic order is undecided, since the lowest states are too close to rank with confidence. The spins lie 7.8 Å or more apart and hardly couple, so they would be paramagnetic at all but the lowest temperatures.", "The gap depends on the order: in r²SCAN+U and on the same k-points, another state, with opposed spins and no net moment, has a gap that is 0.11 eV wider."]}, "run_times": {"this_property": ["Our DFT code, r²SCAN+U single point (10 atoms, 4×4×4 k-mesh, spin-polarised): 31 s on 4 vCPUs (AMD EPYC).", "Our DFT code, r²SCAN+U single point, 12 runs (spin-polarised): from 69 s (10 atoms, 4×4×4 k-mesh) to 2.9 min (20 atoms, 32 k-points) on 16 vCPUs (AMD EPYC), summing to 24 min.", "Our DFT code, PBEsol+U single point, 6 runs (10 atoms, spin-polarised): from 4 s (16 k-points, light settings) to 18 s (5×5×5 k-mesh) on 4 vCPUs (AMD EPYC), summing to 56 s.", "Our DFT code, PBEsol+U search for the lowest filling of the orbitals, 2 runs (10 atoms, 2×2×2 k-mesh, spin-polarised, light settings): 6 to 54 s each on 4 vCPUs (AMD EPYC).", "Our DFT code, PBEsol+U relaxation (10 atoms, 3×3×3 k-mesh, spin-polarised, 6 steps): 32 s on 4 vCPUs (AMD EPYC).", "Our DFT code, PBEsol+U single point with band energies, 2 runs (10 atoms, 5×5×5 k-mesh, spin-polarised): 15 s (bands at 5 k-points) and 21 s (bands at 21 k-points) on 4 vCPUs (AMD EPYC).", "Our DFT code, PBEsol+U DFPT permittivity and Born charges with their ground state (10 atoms, 3×3×3 k-mesh, 4×4×4 k-mesh for the field's response in a reduced basis, 8×8×8 k-mesh for the sum of the electric susceptibility, spin-polarised): 2.5 min on 4 vCPUs (AMD EPYC).", "phonopy, phonon spectrum and thermal properties from given force constants (10 atoms): 3 s on 4 vCPUs (AMD EPYC).", "phonopy, phonon density of states from given force constants (10 atoms): 3 s on 4 vCPUs (AMD EPYC).", "Together these used 6.9 vCPU-hours."]}}